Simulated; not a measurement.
{"formula": "Na3MgF6", "space_group": "R-3", "property": "magnetic ground state among collinear orders", "method": {"name": "r²SCAN", "program": "dft", "known_error": "On oxides and halides that come out as metals without a U in our tests, it told rightly whether a magnet has a net moment or is an antiferromagnet in 25 of 44, and gave moments to 32 of 38 that have no magnetic order. Its competing phases and elements may have used any of our builds. Put on one zero, their energies agreed within 0.13 meV per atom in nine of ten, but about one magnetic run in fifty ended in another state."}, "notes": ["The moments are spins alone, and a site's is that within a sphere whose radius is about 0.4 of its atom's shortest bond.", "A label such as F1 counts that element's sites, in the structure's order.", "r²SCAN can give a metal moments that are too large, or that the real one lacks, and can choose the wrong order."], "caution": "Some of these results are doubtful; see the notes after them.", "values": {"magnetic_order": "ferromagnetic", "kind_of_order_is_decided_in_this_method": false, "net_moment_μB_per_formula_unit": 1.0, "magnetisation_T": 0.087, "site_moments_μB": {"F1": 0.15, "F2": 0.17}, "spin_polarisation_at_fermi_level_percent": -100, "whole_band_gap_of_the_insulating_spin_eV": 8.06, "list_of_orders": [{"order": "parallel spins", "energy_meV_per_magnetic_atom": 0}, {"order": "parallel spins on F2 with F1 opposed (0.2 μB on only half of the F)", "energy_meV_per_magnetic_atom": 2.4}, {"order": "spins opposed in all of the F1–F1 pairs at 2.82 Å, none at 3.00 Å and all of the F1–F2 pairs at 3.09 Å (0.2 μB on only half of the F)", "energy_meV_per_magnetic_atom": 7.3}]}, "structure": {"cell": {"a": 9.307, "c": 10.728}, "sites": [["Na", "18f", 0.0409, 0.2705, 0.2024], ["Mg", "3a", 0, 0, 0], ["Mg", "3b", 0, 0, 0.5], ["F", "18f", 0.0263, 0.1808, 0.8911], ["F", "18f", 0.0263, 0.192, 0.4024]], "relaxed_in": "r²SCAN", "starting_structure": "a calculated one from the Alexandria database"}, "ground_state": {"method": "r²SCAN", "program": "dft", "energy_above_hull_meV_per_atom": 88}, "notes_on_the_results": {"notes": ["By their coarse meshes of k-points, the list's energies can be several meV off.", "The polarisation is averaged over about 0.1 eV, and is negative since it favours the minority spin.", "The magnetic order is undecided, since the lowest states are too close to rank with confidence. One of them has no net moment, and the values are for another.", "This is the lowest state found from ten collinear starts. The list's distances and energies, per F, are from rougher runs with fewer k-points, on the structure relaxed from parallel spins. With the two compared states relaxed and with the full k-points, the best other state lies 6.7 meV per F higher. The list leaves out further states, from +7.4 up.", "It is a half-metal, with its gap in the majority spin. The crystal's carriers and moments are those of holes in its anions' p bands. A functional without exact exchange spreads such holes too far, and so can a hybrid on the same symmetric structure. A real crystal would probably trap them, on single anions or in bonds between two, and not be a magnetic metal."]}}